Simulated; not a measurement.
{"formula": "P", "space_group": "P-3m1", "property": "orbital make-up of the electronic states", "method": {"name": "r²SCAN+rVV10, with Löwdin's projections of the states", "program": "our DFT code", "known_error": "In our tests on 61 crystals, our DFT code and VASP agreed within 0.05 eV on a centre and 1 point on a share nine times in ten, but another choice of orbitals often changes a share by 10 to 60% of itself, and typically moves a centre by 0.1 eV, or by 0.3 for an early metal's d and 0.7 for a metal's p."}, "notes": ["Our DFT code projects the states on free atoms' orbitals, made orthogonal by Löwdin's method, and our own script averages over energy, so counts and shares are approximate.", "A shell's centre is the mean energy of the middle 80% of its filled states, over all its element's atoms, and its marks are the means around their 10% and 90% points. Its count includes its share of the bonds, so a formally empty shell has one too.", "Energies are from the valence-band top, and states are counted down to −17 eV. A shell may have gaps between its marks, so its centre is a mean and needn't be a level. Weight in a distant band can pull a mark far out, and the centre too.", "The shares of the highest filled and the lowest empty state are means over any states that are degenerate with them. Those within 0.3 eV can differ, since a flatter band nearby can outweigh that state.", "The rest of the states lies in shells that aren't named, such as most elements' outer s, or in no orbital, as between the atoms."], "caution": "The crystal's structure or ground state is in some doubt; see the notes after the results.", "values": {"filled_shells": {"P 3p": {"electrons_per_atom": 3.2, "centre_eV": -4.7, "lower_mark_eV": -11.1, "upper_mark_eV": -1.8}}, "shares_within_0.3_eV_of_the_valence_band_top_percent": {"P 3p": 80, "the rest": 20}, "shares_within_0.3_eV_of_the_conduction_band_bottom_percent": {"P 3p": 76, "the rest": 24}, "shares_of_the_highest_filled_state_percent": {"P 3p": 80, "the rest": 20}, "shares_of_the_lowest_empty_state_percent": {"P 3p": 70, "the rest": 30}}, "structure": {"cell": {"a": 3.27, "c": 4.658}, "sites": [["P", "2d", "1/3", "2/3", 0.1317]], "relaxed_in": "r²SCAN+rVV10", "starting_structure": "a calculated one from the Alexandria database"}, "ground_state": {"method": "r²SCAN+rVV10", "program": "our DFT code", "energy_above_hull_meV_per_atom": 53, "magnetic_order": "none"}, "notes_on_the_results": {"notes": ["The remaining notes are on the crystal's structure and ground state.", "The crystal's relaxation began in space group C2/m with 2 atoms in the primitive cell, and ended within 0.03 Å of the higher symmetry of space group P-3m1.", "The crystal lies 53 meV per atom above another structure of this formula, in space group P2/c.", "In r²SCAN+rVV10, a gap as narrow as this crystal's is often half the real one, or less."]}, "run_times": {"this_property": ["Our DFT code, r²SCAN+rVV10 single point with density of states (2 atoms, 700 k-points, 4,800-point k-mesh for the density of states): 16 s on 4 vCPUs (AMD EPYC)."]}}